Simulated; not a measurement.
{"formula": "GaAlSb2", "space_group": "P-4m2", "property": "a dopant's or impurity's charge states, levels and formation energy", "of": {"defect": "In on Ga's site"}, "series": ["Guests on Ga's site in GaAlSb2 (P-4m2)", "In on Ga's site in different crystals"], "results": {"r²SCAN+rVV10": {"method": {"name": "r²SCAN+rVV10 supercell at one k-point, searched from several starting structures in PBEsol, corrected for its size, and set against HSE06's band edges, with the energies of the states that are stable or nearly so from a larger supercell of 96 atoms at four k-points", "program": "VASP 6.6.1 for the supercells and the alignment of the band edges, and our DFT code for the host's permittivities, gap in HSE06 and competing phases, with our own scripts for the search, the relaxations and the size correction", "known_error": "As it's run here, against 16 measured levels of s and p elements on a site (12 in Si or Ge), this method was 0.09 eV off on average, or 7% of the gap (34% at worst), where guessing mid-gap is 31% off. That passed our mark. It gave no value for 2 more. The tests of the method as it's run here weren't blind: the calculation, and our rules for which values count, were refined after results on those cases had been seen, though nothing was fitted to them. Formation energies were checked only for 8 interstitial 3d metals in Si, and were 0.43 eV (16%) from measured ones on average, and mostly too low.", "formation_energies": "They are VASP's, all shifted by under 0.01 eV, which is our DFT code's difference from it on single points at a charge of 0, each with its own elements. That is because VASP's PAW files here are lighter."}, "values": {"host_band_gap_in_HSE06_eV": 1.09, "stable_charges": [0], "transition_levels": [], "formation_energy_with_fermi_level_at_valence_band_top_eV": {"0": 0.06}, "formation_energy_with_fermi_level_in_mid_gap_eV": 0.06, "growth_for_these_energies": {"favours_the_defect": "most", "chemical_potentials_from_elements_at_0_K_eV": {"In": 0.0, "Ga": -0.01}, "in_equilibrium_with": ["solid GaSb from the Materials Project", "solid InSb from the Materials Project"]}}, "bader_charges": {"method": "Bader's partition of r²SCAN+rVV10's density in our DFT code, on VASP's structures and spins, in units of e. They are usually much smaller than formal charges.", "by_the_cell's_charge": {"0": {"guest": 0.52, "atom_that_it_replaces": 0.4, "nearest_neighbours": [{"element": "Sb", "count": 4, "mean_charge": -1.17, "in_the_perfect_crystal": -1.12}]}}}, "second_code": {"method": "Our DFT code repeated the stable states in r²SCAN+rVV10 as single points on VASP's structures and spins, with its own PAW files and its own energies of the elements. It then searched each for a lower electronic state, with the spin free and the atoms held. The structures, the band edges, any change in a larger supercell and any hydrogen-like estimate are taken from the first calculation, so those aren't checked.", "formation_energy_from_the_elements_in_mid_gap": {"VASP_eV": 0.07, "dft_eV": 0.07}, "search_by_charge": {"0": "It found no state more than 0.05 eV lower."}}}, "HSE06": {"method": {"name": "HSE06 supercell at one k-point, with the atoms relaxed from where r²SCAN+rVV10 left them after a search in PBEsol, and corrected for its size, with r²SCAN+rVV10's changes of energy in a larger supercell of 96 atoms at four k-points", "program": "Our DFT code, after the semilocal runs in VASP 6.6.1, with our own scripts for the search, the relaxations and the size correction", "known_error": "As it's run here, against 18 measured levels of s and p elements on a site (13 in Si or Ge), this method was 0.08 eV off on average, or 9% of the gap (36% at worst), and mostly too high, where guessing mid-gap is 32% off. That passed our mark. The tests of the method as it's run here weren't blind: the calculation, and our rules for which values count, were refined after results on those cases had been seen, though nothing was fitted to them."}, "values": {"host_band_gap_eV": 1.09, "stable_charges": [0], "transition_levels": []}}, "DD-RSH-CAM": {"method": {"name": "DD-RSH-CAM supercell at one k-point, with the atoms relaxed from where r²SCAN+rVV10 left them after a search in PBEsol, and corrected for its size, with r²SCAN+rVV10's changes of energy in a larger supercell of 96 atoms at four k-points", "program": "Our DFT code, after the semilocal runs in VASP 6.6.1, with our own scripts for the search, the relaxations and the size correction", "known_error": "As it's run here, against 16 measured levels of s and p elements on a site (13 in Si or Ge), this method was 0.10 eV off on average, or 10% of the gap (42% at worst), and mostly too high, where guessing mid-gap is 31% off. That passed our mark. It gave no value for 2 more. The tests of the method as it's run here weren't blind: the calculation, and our rules for which values count, were refined after results on those cases had been seen, though nothing was fitted to them."}, "values": {"host_band_gap_eV": 1.16, "stable_charges": [0], "transition_levels": []}}}, "agreement": "The functionals r²SCAN+rVV10, HSE06 and DD-RSH-CAM agree that this defect stays neutral, with no donor or acceptor level. These results aren't independent: the hybrids start from r²SCAN+rVV10's structures and spins, or from each other's, and try no other charge, and r²SCAN+rVV10 takes HSE06's band edges.", "formation_energy_from_the_elements_in_mid_gap": {"about": "The guest comes from its element at 0 K, and any atom that it replaces returns to its own, so no compound limits their chemical potentials. The Fermi level is in the middle of HSE06's gap, and each method has its own lowest charge there. The elements have r²SCAN's structures and magnetic orders in each method, but for weak moments and moves worth under 0.05 eV, and any change that r²SCAN found in a larger supercell is added in each. Unless it's noted otherwise, the r²SCAN and rev-vdW-DF2 values are VASP's, shifted by our DFT code's difference from it on single points in r²SCAN. The HSE06 value comes from the same code and supercells as its levels, with no dispersion forces. The rev-vdW-DF2 value comes from single points in VASP on r²SCAN's structures and spins, at each charge within 0.5 eV of the lowest in r²SCAN. HSE06's and rev-vdW-DF2's formation energies haven't been checked against measurements.", "r²SCAN+rVV10": {"program": "VASP, shifted towards our DFT code", "charge": 0, "energy_eV": 0.07}, "HSE06": {"program": "our DFT code", "charge": 0, "energy_eV": 0.17, "by_charge_with_fermi_level_at_valence_band_top_eV": {"0": 0.17}}, "rev-vdW-DF2": {"program": "VASP, shifted towards our DFT code", "charge": 0, "energy_eV": 0.28}, "agreement": {"on_the_sign": "too near zero to tell", "spread_eV": 0.21, "spread_as_percent_of_the_mean_size": 121}}, "explaining_quantities": {"about": "These are for the first supercell, and the charges that came out stable, except those whose energy is only an estimate. Each functional relaxes from the last one's structure, and stops once it's predicted to gain under 8 meV more (16 in r²SCAN, after its first step), so distances may be a few hundredths of an Å off its own minimum, or still the last one's. One k-point can split bonds that should be equal, by as much as 6% for a soft centre in a narrow gap, and so a splitting of that size doesn't show a real distortion. A guest's move off its site may be false too. Orbitals are Kohn–Sham ones at the supercell's one k-point, which misses the band edges, and count from that functional's own valence-band top with no correction for the cell's charge, so they aren't transition levels. The nearest atoms needn't all be bonded.", "host_band_edges_on_r²SCAN+rVV10's_structure_with_the_mean_potentials_aligned": {"r²SCAN+rVV10": {"valence_band_top_eV": 0.0, "conduction_band_bottom_eV": 0.73}, "HSE06": {"valence_band_top_eV": -0.23, "conduction_band_bottom_eV": 0.86}}, "host_static_permittivity_in_r²SCAN_principal_values": [13.6, 13.6, 13.6], "r²SCAN+rVV10": {"moments_and_shares": "within VASP's atomic spheres", "nearest_atoms_of_the_replaced_atom_Å": {"Sb": [2.65, 2.65, 2.65, 2.65]}, "by_charge": {"0": {"no_atom_moved_in_this_functional": true, "nearest_atoms_Å": {"Sb": [2.78, 2.79, 2.79, 2.79]}, "guest_off_its_site_Å": 0.01, "largest_move_of_a_host_atom_Å": 0.14, "the_cell's_moment_μB": 0, "highest_filled_orbital": {"eV": -0.15, "percent_on_the_guest": 2}, "lowest_empty_orbital": {"eV": 1.46, "percent_on_the_guest": 4}}}}, "HSE06": {"moments_and_shares": "Hirshfeld's and Voronoi's, in our DFT code", "nearest_atoms_of_the_replaced_atom_Å": {"Sb": [2.65, 2.65, 2.66, 2.66]}, "by_charge": {"0": {"no_atom_moved_in_this_functional": true, "nearest_atoms_Å": {"Sb": [2.79, 2.79, 2.79, 2.79]}, "guest_off_its_site_Å": 0.01, "largest_move_of_a_host_atom_Å": 0.14, "the_cell's_moment_μB": 0, "highest_filled_orbital": {"eV": -0.18, "percent_on_the_guest": 2}, "lowest_empty_orbital": {"eV": 1.84, "percent_on_the_guest": 2}}}}, "DD-RSH-CAM": {"moments_and_shares": "Hirshfeld's and Voronoi's, in our DFT code", "nearest_atoms_of_the_replaced_atom_Å": {"Sb": [2.66, 2.66, 2.66, 2.66]}, "by_charge": {"0": {"nearest_atoms_Å": {"Sb": [2.78, 2.78, 2.78, 2.79]}, "guest_off_its_site_Å": 0.01, "largest_move_of_a_host_atom_Å": 0.13, "the_cell's_moment_μB": 0, "highest_filled_orbital": {"eV": -0.17, "percent_on_the_guest": 2}, "lowest_empty_orbital": {"eV": 1.84, "percent_on_the_guest": 2}}}}}, "structure": {"host": {"relaxed_in": "r²SCAN+rVV10", "relaxed_by": "our DFT code", "cell": {"a": 4.338, "c": 6.129}, "sites": [["Ga", "1a", 0, 0, 0], ["Al", "1c", 0.5, 0.5, 0.5], ["Sb", "2g", 0, 0.5, 0.2487]], "starting_structure": "an ordered model of a disordered alloy, made by putting other elements into a structure from the Materials Project or the Crystallography Open Database and relaxing it with the learned potential PET-OMat"}, "defect_in_r²SCAN+rVV10": {"supercell_vectors_Å": [[-4.338, -8.677, -6.129], [4.338, -8.677, 6.129], [-8.677, 4.338, 6.129]], "the_16_nearest_atoms_from_the_guest_by_charge_Å": {"0": [["Sb", 0.0, 2.27, 1.62], ["Sb", 0.0, -2.27, 1.61], ["Sb", -2.28, -0.01, -1.61], ["Sb", 2.29, 0.0, -1.6], ["Ga", -0.01, 4.35, 0.01], ["Ga", 0.01, -4.36, 0.02], ["Al", 2.19, -2.18, -3.08], ["Al", -2.19, 2.18, -3.08], ["Al", 2.18, 2.19, -3.08], ["Ga", 4.37, 0.01, 0.03], ["Ga", -4.37, -0.02, 0.0], ["Al", -2.2, -2.2, -3.08], ["Al", -2.19, 2.18, 3.1], ["Al", 2.19, -2.19, 3.1], ["Al", -2.19, -2.19, 3.1], ["Al", 2.19, 2.19, 3.11]]}}}, "notes": {"on all the methods": ["Charges from +2 to −2 were calculated, in a supercell of 48 atoms whose images lie 11.5 Å apart. There, at one mean-value k-point, away from Γ, VASP relaxed 20 defect structures with PBEsol, and then, with r²SCAN+rVV10, the best at each charge that the defect held. A relaxation stops, often at its first step in the second functional, once it is predicted to gain under 4 meV more in the first or 8 meV in the second (16 after its first step), and that gain is counted. One that runs out of steps may have up to 50 meV left. The size correction (after Kumagai and Oba) uses a static permittivity of 13.6. Of the structures in PBEsol, 4 began from random distortions, at a charge of 0. Where PBEsol left other forms near the best there, the lowest few were relaxed in r²SCAN+rVV10 too. That stage found no clearly lower state that is counted.", "An electron that might trap itself beside it wasn't sought.", "Only the nearest neighbours are listed, so longer bonds may be left out.", "Every value leaves out spin–orbit coupling, which in r²SCAN+rVV10 narrows the host's gap by 0.21 eV (28%).", "The host was relaxed with its symmetry kept. On a coarser k-mesh that both codes took, VASP's gap with the supercell's PAW files differs from our DFT code's in HSE06 by +0.032 eV (+2.9%), and in DD-RSH-CAM by +0.132 eV (+11.2%). The conduction-band bottom is set by our DFT code's gap, so depths below it from VASP's cells would change by as much against VASP's own.", "DD-RSH-CAM's share of exact exchange comes from the electronic permittivity in r²SCAN, and wasn't made self-consistent. Fitted to the screening in the random-phase approximation on r²SCAN's bands, its inverse range is 1.15 Å⁻¹.", "The search can still miss a lower structure. In 91 settled defects of a random sample, twelve further random starting structures at each charge that they held lowered the least energy at some Fermi level by over 0.1 eV in 11, in r²SCAN's first supercell. The median of those falls was 0.4 eV (17% of the gap), and the largest 1.9 eV. Counting unstable charges too, 27 of 424 states fell by over 0.1 eV. This record's values include no such further random structures.", "To scale any error here, 0.1 eV is 9.1% of this crystal's gap in HSE06. The tests and other runs of ours that the methods' notes cite mostly used earlier builds of the programs."], "on r²SCAN+rVV10": ["Aligned by the mean electrostatic potential, HSE06's valence-band top lies 0.23 eV below r²SCAN+rVV10's, and its conduction-band bottom 0.13 eV above r²SCAN+rVV10's, whose gap is 0.73 eV with the supercell's settings. Unless it is said below, a deep level stays put while those edges move, so its depth changes by that edge's shift.", "With r²SCAN+rVV10, VASP also relaxed the states that are stable or nearly so in a larger supercell, of 96 atoms whose images lie 15.0 Å apart, and corrected them likewise. That changed their energies by 0.00 eV at 0. In that cell they and the perfect crystal were last relaxed with four k-points in place of one, which by itself changed their energies by up to 0.01 eV. The results include those changes, while the structures are the first cell's. Any other charge takes the change of the nearest one that was repeated. Counting from the valence-band top, the first cell alone gave no level in the gap.", "The defect is neutral at every Fermi level, with no level in the gap.", "At a charge of 0, it has 4 Sb at 2.79 Å, where Ga had 4 Sb at 2.65 Å.", "These energies put the crystal 4 meV per atom above its competing phases of other formulas, which is within the functional's error, so it is taken as level with them, which narrows the chemical potentials' range or fixes them.", "The chemical potentials rest on energies at 0 K in r²SCAN+rVV10, by our DFT code, of the elements, the host and any competing phases, each relaxed within its symmetry and searched for lower magnetic states in small cells. Those phases were picked from lists of known and predicted crystals by earlier calculations and learned potentials' estimates, so one may have been missed. Unmeasured cells that seem to be only the host with a little of the guest weren't counted.", "The formation energy depends only on the difference between the two chemical potentials, and other pairs may give the same."], "on HSE06": ["Our DFT code then relaxed the perfect cell and one of the defect's structures in HSE06, on the same lattice but without dispersion forces. The perfect cell's atoms moved by up to 0.01 Å, which gained 0.00 eV, and the defect's structures were given the same moves beforehand. The valence-band top and the gap of 1.09 eV are HSE06's by our DFT code for the crystal's own cell, whose atoms were relaxed likewise, but on a k-mesh and with its symmetry kept. That hardly changed the gap.", "At each structure's end our DFT code searched for a lower electronic state, with the net spin free. The atoms were held in that search, so it can miss a state that is lower only once they have moved. For the states that count it found none more than 0.03 eV lower.", "With r²SCAN+rVV10, VASP also relaxed the states that are stable or nearly so in a larger supercell, of 96 atoms whose images lie 15.0 Å apart, and corrected them likewise. That changed their energies by 0.00 eV at 0. In that cell they and the perfect crystal were last relaxed with four k-points in place of one, which by itself changed their energies by up to 0.01 eV. HSE06 wasn't run in that cell, and its energies at those charges are given the same changes. Any other charge takes the change of the nearest one that was repeated.", "The defect is neutral at every Fermi level, with no level found in the gap. No positive state was found to be stable in the gap. No negative state was found to be stable in the gap.", "Counting from the valence-band top, the study from r²SCAN+rVV10's energies, in the same gap, has no level in the gap.", "At a charge of 0, it has 4 Sb at 2.79 Å, where Ga had 4 Sb at 2.65 Å.", "The defect's own relaxation in HSE06 gained 0.00 eV at 0."], "on DD-RSH-CAM": ["Our DFT code then relaxed the perfect cell and one of the defect's structures in DD-RSH-CAM, on the same lattice but without dispersion forces. The perfect cell's atoms moved by up to 0.02 Å, which gained 0.02 eV, and the defect's structures were given the same moves beforehand. The valence-band top and the gap of 1.16 eV are DD-RSH-CAM's by our DFT code for the crystal's own cell, whose atoms were relaxed likewise, but on a k-mesh and with its symmetry kept. That narrowed the gap by 0.01 eV. DD-RSH-CAM's share of exact exchange falls from 100% at short range to 8% at long range, which is the inverse of the crystal's electronic permittivity, and is half way between at 0.4 Å.", "At each structure's end our DFT code searched for a lower electronic state, with the net spin free. The atoms were held in that search, so it can miss a state that is lower only once they have moved. For the states that count it found none more than 0.03 eV lower.", "With r²SCAN+rVV10, VASP also relaxed the states that are stable or nearly so in a larger supercell, of 96 atoms whose images lie 15.0 Å apart, and corrected them likewise. That changed their energies by 0.00 eV at 0. In that cell they and the perfect crystal were last relaxed with four k-points in place of one, which by itself changed their energies by up to 0.01 eV. DD-RSH-CAM wasn't run in that cell, and its energies at those charges are given the same changes. Any other charge takes the change of the nearest one that was repeated.", "The defect is neutral at every Fermi level, with no level found in the gap. No positive state was found to be stable in the gap. No negative state was found to be stable in the gap.", "Counting from the valence-band top, the study from r²SCAN+rVV10's energies, in HSE06's gap of 1.1 eV, has no level in the gap.", "At a charge of 0, it has 4 Sb at 2.78 Å, where Ga had 4 Sb at 2.66 Å.", "The defect's own relaxation in DD-RSH-CAM gained 0.00 eV at 0."]}, "run_times": ["HSE06 single point, with a search for lower states, in our DFT code (48 atoms): 128 s on 8 vCPUs (AMD EPYC).", "HSE06 relaxation, with a search for lower states, in our DFT code, 2 runs (48 atoms): 73 to 280 s each on 8 vCPUs (AMD EPYC, Intel Xeon).", "HSE06 band edges of the host in our DFT code (4 atoms): 7 s on 16 vCPUs (AMD EPYC).", "HSE06 relaxation of the host's own cell in our DFT code (4 atoms): 20 s on 8 vCPUs (Intel Xeon).", "HSE06 band edges of the host in our DFT code (4 atoms): 28 s on 8 vCPUs (Intel Xeon).", "DD-RSH-CAM single point, with a search for lower states, in our DFT code (48 atoms): 149 s on 8 vCPUs (AMD EPYC).", "DD-RSH-CAM relaxation, with a search for lower states, in our DFT code, 2 runs (48 atoms): 109 to 432 s each on 8 vCPUs (AMD EPYC, Intel Xeon).", "DD-RSH-CAM band edges of the host in our DFT code (4 atoms): 7 s on 16 vCPUs (AMD EPYC).", "DD-RSH-CAM relaxation of the host's own cell in our DFT code (4 atoms): 11 s on 8 vCPUs (AMD EPYC).", "DD-RSH-CAM band edges of the host in our DFT code (4 atoms): 43 s on 8 vCPUs (Intel Xeon).", "HSE06 single point of a reference in our DFT code, 2 runs (1 to 4 atoms): 15 to 23 s each on 8 vCPUs (AMD EPYC).", "r²SCAN+rVV10 single point, with a search for lower states, in our DFT code, 2 runs (48 atoms): 35 to 51 s each on 8 vCPUs (AMD EPYC).", "r²SCAN+rVV10 single point of a reference in our DFT code, 2 runs (1 to 4 atoms): 3 to 6 s each on 8 vCPUs (AMD EPYC)."]}